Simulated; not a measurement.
{"material": "amorphous Nb₄₅Ta₃₃Hf₂₂ oxide", "nominal_atomic_percent": {"Hf": 6.49, "Nb": 13.27, "O": 70.5, "Ta": 9.73}, "how_its_cells_were_made": "The learned potential PET-MAD-S 1.6 cooled 6 melts of about 100 atoms (starting temperature 4200 to 4500 K) at 91 to 99 K/ps, with its pressure corrected to DFT's, to 45% of their starting temperature, and then to 300 K in a few ps. VASP, in r²SCAN+rVV10 without spin, then relaxed each glass's atoms and volume at 0 K. Springs kept the hot anions from pairing. So fast a quench leaves more disorder than a real glass has, and the composition may really crystallise or unmix.", "cell": "Number 6 of 6. One cell's values scatter about the glass's.", "atoms_in_the_cell": {"Hf": 7, "Nb": 13, "O": 69, "Ta": 9}, "structure": {"method": "A learned potential's quench, last relaxed in r²SCAN+rVV10 by our DFT code.", "cubic_cell_side_angstrom": 11.266, "positions_angstrom": {"Hf": [[0.72, 1.92, 2.5], [1.89, 9.12, 0.73], [2.08, 0.1, 9.66], [10.97, 0.63, 7.52], [6.23, 1.16, 3.31], [5.85, 6.49, 6.73], [1.22, 3.6, 10.39]], "Nb": [[10.61, 0.62, 0.06], [8.87, 2.4, 5.94], [11.2, 9.9, 3.9], [5.94, 7.85, 9.86], [9.29, 9.49, 9.06], [10.41, 6.78, 11.02], [9.37, 5.85, 5.73], [5.31, 9.42, 5.41], [3.3, 3.21, 3.88], [8.58, 3.1, 2.58], [4.31, 5.08, 0.65], [5.15, 0.15, 8.55], [5.24, 8.38, 2.05]], "O": [[0.71, 7.52, 0.46], [2.77, 2.03, 2.03], [10.62, 0.42, 1.93], [4.44, 8.05, 6.92], [5.09, 0.65, 1.78], [6.68, 6.86, 8.52], [2.58, 4.7, 0.06], [5.29, 5.6, 4.99], [0.31, 2.47, 0.61], [4.84, 3.09, 0.19], [8.42, 6.21, 10.6], [0.53, 10.39, 5.92], [7.58, 3.55, 9.66], [9.48, 8.94, 7.21], [7.76, 5.68, 6.5], [4.24, 6.74, 1.46], [6.06, 10.83, 4.45], [3.47, 1.39, 4.62], [1.09, 0.39, 3.93], [5.6, 5.57, 10.56], [9.1, 6.88, 4.19], [5.46, 2.96, 3.73], [3.17, 10.61, 8.05], [9.84, 4.03, 5.6], [0.99, 9.3, 2.57], [4.09, 0.23, 10.37], [6.28, 7.9, 0.39], [2.5, 2.0, 10.5], [7.64, 9.05, 9.6], [8.73, 4.12, 1.0], [9.33, 7.47, 1.39], [1.61, 1.28, 7.01], [1.36, 11.03, 0.32], [10.64, 6.67, 6.8], [5.11, 9.48, 9.19], [7.64, 1.65, 1.94], [7.77, 4.47, 3.72], [6.69, 6.83, 2.92], [6.68, 0.81, 9.37], [5.67, 10.71, 6.97], [9.84, 2.41, 7.92], [0.14, 8.31, 4.92], [11.08, 5.11, 10.57], [4.02, 7.32, 9.58], [0.19, 10.06, 8.32], [1.5, 3.38, 3.72], [6.27, 4.68, 1.45], [4.36, 1.91, 7.99], [9.96, 0.93, 5.77], [7.45, 2.21, 7.15], [1.73, 7.96, 7.57], [9.08, 0.06, 8.44], [9.13, 1.59, 10.68], [0.3, 1.14, 9.52], [9.41, 9.52, 3.48], [4.75, 4.94, 7.69], [4.01, 4.58, 2.68], [2.05, 3.91, 8.54], [4.65, 8.48, 3.82], [7.88, 2.01, 4.39], [2.27, 9.28, 10.01], [10.28, 2.82, 3.14], [3.8, 9.31, 1.27], [10.33, 7.8, 9.5], [10.05, 10.19, 10.77], [6.93, 9.28, 2.39], [3.33, 10.04, 5.47], [6.62, 8.15, 5.65], [3.25, 3.77, 5.71]], "Ta": [[6.0, 5.02, 3.4], [8.33, 8.02, 2.81], [3.57, 3.57, 7.54], [0.07, 8.56, 6.85], [7.38, 4.81, 11.03], [2.26, 0.25, 5.52], [3.3, 8.62, 8.43], [3.96, 1.55, 0.56], [8.26, 1.89, 8.96]]}}, "density": {"method": "The volume that VASP's r²SCAN+rVV10 gave after the learned potential's quench.", "known_error": "It was 4% from the measured density (root mean square) in 45 oxide glasses and dense films.", "g_per_cm3": 6.03}, "thermal_conductivity": {"method": "Calculated by the harmonic theory of Allen and Feldman, in r²SCAN+rVV10 without spin, by our plane-wave PAW DFT code. That relaxed the cell's atoms again at its volume, to 0.003 eV/Å, and found its force constants by perturbation theory, at 500 eV and Γ. They were interpolated to 4×4×4 wavevectors, with the long-ranged forces of the Born charges. A mode's diffusivity sums its couplings to the others by the heat flux, and we gave that sum's delta function a Gaussian's standard deviation of 1.1 meV, which is four spacings of the lower half of the modes. The modes have Bose–Einstein statistics, and the structure is frozen at every temperature. Anharmonicity, the long free paths of sound waves, any electrons' heat and a film's interfaces are left out.", "known_error": "It usually reads low, and it failed its check on films. For about 55 bulk oxide glasses at room temperature, it gave a median 0.8 of the measured value, and 0.65 to 1.1 for eight in ten. About a quarter of those were measured as diffusivities, which we multiplied by our own heat capacities. For 19 oxide and nitride films the median was 0.8 too, but that range was 0.5 to 1.6, and it predicted the changes between one laboratory's films no better than assuming none. In–Zn and In–Ga–Zn oxides read 0.45 to 0.75, and no oxide of Hf or Zr could be checked. Other temperatures are nearly unchecked, and the cold values can be much lower still, as Si₃N₄'s was at 100 K.", "cautions": ["Some of these results are doubtful; see the notes after them."], "at_300_k_w_per_m_k": 0.615, "along_x_y_and_z_at_300_k_w_per_m_k": [0.623, 0.565, 0.656], "by_temperature_w_per_m_k": {"100 K": 0.328, "150 K": 0.436, "200 K": 0.513, "250 K": 0.571, "300 K": 0.615, "400 K": 0.673, "500 K": 0.708, "600 K": 0.729}, "notes_on_the_results": {"cautions": ["In this cell, some interpolated modes away from Γ are imaginary, and are left out."]}}, "dielectric_response": {"method": "Perturbation theory in r²SCAN+rVV10 by our DFT code, on a shifted 2×2×2 mesh, with the ions' part from the harmonic modes at Γ. One soft mode can dominate that part in a cell.", "known_error": "These weren't themselves checked against measurements. In 356 oxide cells both constants were a median 2% above those of a method in VASP, whose static constant erred by about 25% against measured oxides. That one was 1.6 to 1.8 times too high for five of nine films with much La or Zr, and only 0.4 to 0.6 of the four highest measured constants, those of Nb₂O₅, SrTa₂O₆, LaLuO₃ and a bismuth borate.", "electronic_dielectric_constant": 4.19, "static_dielectric_constant": 17.7, "mean_born_charges_e": {"Hf": 5.4, "Nb": 6.02, "O": -2.46, "Ta": 5.94}}, "run_times": ["r²SCAN+rVV10 relaxation, perturbation theory with a field and Allen–Feldman sums in our DFT code (98 atoms): 676 s on 16 vCPUs (AMD EPYC)."]}